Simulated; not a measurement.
{"formula": "Ga2O3", "space_group": "C2/m", "property": "point defect", "of": {"defect": "N on O's site", "site": ["O", "4i", 0.4963, 0, 0.7562]}, "method": {"name": "r²SCAN supercell at one k-point, searched from several starting structures in PBEsol, corrected for its size, and set against HSE06's band edges, with the energies of the states that are stable or nearly so from a larger supercell of 160 atoms", "program": "VASP 6.6.1, with our DFT code for the band edges and the permittivity, and pydefect 0.10.1 for the correction", "known_error": "Twenty-four acceptors' levels were 0.26 eV from measured ones on average, and mostly too deep; formation energies were 0.5 eV off for Schottky and Frenkel pairs, nearly all in halides, and a like calculation of neutral oxygen vacancies was 0.8 eV off; those tests had no larger supercell, with which 21 acceptors' error fell from 0.22 to 0.16 eV."}, "notes": ["N₂ and O₂ are taken as no richer than at 1000 K and 1 bar, and all else is at 0 K.", "Only the nearest neighbours are listed, so longer bonds may be left out. An element's sites are numbered in the order in which the structure lists them. HSE06 often makes so wide a gap too narrow, by a few tenths of an eV or, in the widest, by over 2 eV, so levels may lie further from one edge or both than is given, and one just inside the true gap may be missed. The edges' error also passes into the formation energies of charged states, and of those with a shallow or localised carrier.", "The remaining notes are on the crystal's structure and ground state.", "The gap in r²SCAN is typically 20 to 30% too narrow, by our tests."], "values": {"host_band_gap_eV": 4.18, "stable_charges": [1, 0, -1], "transition_levels": [{"charges": "+1/0", "above_valence_band_eV": 1.38, "below_conduction_band_eV": 2.8}, {"charges": "0/-1", "above_valence_band_eV": 3.02, "below_conduction_band_eV": 1.16}], "formation_energy_with_fermi_level_at_valence_band_top_eV": {"+1": 0.61, "0": 1.99, "-1": 5.01}, "formation_energy_with_fermi_level_in_mid_gap_eV": 1.99, "growth_for_these_energies": {"favours_the_defect": "most", "chemical_potentials_from_elements_at_0_K_eV": {"N": -1.03, "O": -3.29}, "in_equilibrium_with": ["N₂ gas at 1000 K and 1 bar", "solid GaN from the Materials Project"]}, "unpaired_electrons": {"+1": 0, "0": 1, "-1": 0}, "capture_of_a_carrier": {"charge_before": -1, "captures": "hole", "zero_phonon_line_eV": 3.02, "relaxation_energy_eV": 1.01, "mean_phonon_energy_meV": 57, "huang_rhys_factor": 17.8, "classical_barrier_to_nonradiative_capture_eV": 1.0, "emission_peak_if_radiative_eV": 2.01, "emission_width_at_300_K_eV": 0.63}}, "measured": ["Measured on Ga2O3 (β, C2/m): defect level above the valence band 0.165 eV (film, for N, acceptor)."], "structure": {"cell": {"a": 12.255, "b": 3.039, "c": 5.808, "beta": 103.81}, "sites": [["Ga", "4i", 0.0905, 0, 0.2948], ["Ga", "4i", 0.3413, 0, 0.1855], ["O", "4i", 0.1642, 0, 0.6092], ["O", "4i", 0.1733, 0, 0.0635], ["O", "4i", 0.4963, 0, 0.7562]], "relaxed_in": "r²SCAN", "starting_structure": "a measured one from the Crystallography Open Database"}, "ground_state": {"method": "r²SCAN", "program": "our DFT code", "energy_above_hull_meV_per_atom": 0, "magnetic_order": "none"}, "notes_on_the_results": {"notes": ["Charges from +1 to −1 were calculated, in a supercell of 80 atoms whose images lie 9.5 Å apart. There, at one mean-value k-point, away from Γ, VASP relaxed 59 defect structures with PBEsol, and then, with r²SCAN, the best at each charge that the defect held. A relaxation stops, often at its first step in the second functional, once it is predicted to gain under 4 meV more in the first or 8 meV in the second, and that gain is counted. One that runs out of steps may have up to 50 meV left. The size correction (after Kumagai and Oba) uses a static permittivity of 10.0 to 12.4 by axis. Each of three sites of O had its own search through the charges. The numbers here are for the site O3, on which the defect costs least in r²SCAN, to within 0.05 eV, at a charge of 0.", "Aligned by the mean electrostatic potential, HSE06's valence-band top lies 0.85 eV below r²SCAN's, and its conduction-band bottom 0.33 eV above r²SCAN's, whose gap is 3.00 eV with the supercell's settings. Unless it is said below, a deep level stays put while those edges move, so its depth changes by that edge's shift.", "With r²SCAN, VASP also relaxed the states that are stable or nearly so in a larger supercell, of 160 atoms whose images lie 12.2 Å apart, and corrected them likewise. That changed their energies by −0.02 eV at +1, 0.00 eV at 0 and −0.01 eV at −1. The results include those changes, while the structures, the relaxation that follows a capture and any other state's energy are the first cell's. Counting from the valence-band top, the first cell alone gave (+1/0) at 1.35 eV; (0/−1) at 3.04 eV.", "At a charge of −1, it has 3 Ga at 1.80 to 1.85 Å, where O had 3 Ga at 1.84 to 1.94 Å. At a charge of 0, with one unpaired electron and 77% of the atoms' spin on one N, it has 3 Ga at 1.88 to 1.95 Å, where O had 3 Ga at 1.84 to 1.94 Å. At a charge of +1, it has 1 O at 1.53 Å and 3 Ga at 1.96 to 2.04 Å, where O had 3 Ga at 1.84 to 1.94 Å, and lies 0.6 Å off the site, and one O atom has moved 0.7 Å towards the defect's site.", "At a charge of −1 the defect can capture a hole from the valence-band top, which frees 3.02 eV. The atoms then move, by 1.8 amu^½ Å in mass-weighted distance, and give 1.01 eV to phonons, so the emission peaks at 2.01 eV. Of that relaxation, 0.36 eV is the correction for the cell's size, mostly for the ions' polarisation beyond it. The motion and its forces are only those within the cell. By the forces that set off that motion, the phonons' mean energy is 57 meV, and so the Huang–Rhys factor is 18. That makes the band 0.57 eV wide at half its height in the cold, and 0.63 eV at 300 K. The two states' parabolas cross 1.00 eV up, which is the classical barrier to capture without light. Any error in HSE06's gap passes into these energies. Stiff modes rule the phonons' mean energy, so the Huang–Rhys factor is a lower bound. The hole is taken from its band's edge, though by this method it first traps itself in this crystal, by 0.67 eV, which would lower the zero-phonon line by as much. In our tests in GaN, this method's emission peaks were 0.15 to 0.9 eV too low.", "The levels on the other sites are only for information, and are from r²SCAN's energies in the first supercell, counted from HSE06's valence-band top. On O2 it costs 0.52 eV more in mid-gap, and has (+1/0) at 1.14 eV; (0/−1) at 1.74 eV. On O1 it costs 0.30 eV more in mid-gap, and has (+3/+2) at 0.57 eV; (+2/0) at 1.38 eV; (0/−1) at 2.80 eV."]}, "run_times": {"this_property": ["Our DFT code, r²SCAN single point (10 atoms, 96 k-points): 14 s on 4 vCPUs (Intel Xeon).", "Our DFT code, HSE06 single point with band energies (10 atoms, 72 k-points, bands at 5 k-points): 32 s on 16 vCPUs (Intel Xeon).", "Our DFT code, r²SCAN single point with band energies (10 atoms, 200 k-points, bands at 4 k-points): 5 s on 4 vCPUs (Intel Xeon).", "Our DFT code, r²SCAN DFPT Γ-point phonons, permittivity and Born charges with their ground state (10 atoms, 96 k-points, further k-points of its own for the field's response): 20 s on 16 vCPUs (Intel Xeon).", "pydefect, finite-size charge corrections, 61 runs: 2 to 4 s each on 4 vCPUs (AMD EPYC), summing to 2.3 min.", "Its runs, timed or not, include those on the perfect crystal, and any on an element, but not those behind its hull of competing phases."]}}